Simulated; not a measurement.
{"formula": "CuSb6O8(SO4)2", "space_group": "P-1", "property": "refractive index and optical absorption", "method": {"name": "r²SCAN+rVV10 by independent particles, moved to HSE06's gap, without excitons, local fields, phonons or spin–orbit coupling", "program": "dft", "known_error": "We have no test on magnets, and in our tests on 54 other crystals with direct gaps over 1.2 eV, it missed the refractive index measured below the gap by 3% on average."}, "notes": ["The onsets share the error of HSE06's gap. In our tests on nine magnetic oxides of copper, HSE06's gap was always wider than the measured one, by 1.4 eV on average.", "The remaining notes are on the crystal's structure and ground state.", "r²SCAN binds monovalent Cu in oxides too weakly against divalent Cu and the metal, by about 0.1 eV for each Cu atom in our test against measurement. So it makes Cu₂O unstable against CuO and Cu, though the real one is stable.", "Without a U, the gap in r²SCAN+rVV10 of a compound with moments on an open d shell can be several times too narrow.", "r²SCAN+rVV10 can choose the wrong magnetic order, or give one to a crystal that really has none."], "caution": "Some of these results are doubtful; see the notes after them.", "structure": {"cell": {"a": 5.514, "b": 7.654, "c": 9.263, "alpha": 96.37, "beta": 93.7, "gamma": 109.89}, "sites": [["Cu", "1a", 0, 0, 0], ["Sb", "2i", 0.2963, 0.9822, 0.7195], ["Sb", "2i", 0.3423, 0.356, 0.303], ["Sb", "2i", 0.3431, 0.6636, 0.9829], ["O", "2i", 0.0361, 0.16, 0.1835], ["O", "2i", 0.058, 0.5187, 0.2715], ["O", "2i", 0.1058, 0.2603, 0.5982], ["O", "2i", 0.2482, 0.8499, 0.2533], ["O", "2i", 0.323, 0.7342, 0.4791], ["O", "2i", 0.3314, 0.129, 0.9227], ["O", "2i", 0.4422, 0.7985, 0.7961], ["O", "2i", 0.4638, 0.48, 0.1278], ["S", "2i", 0.1283, 0.712, 0.3559]], "relaxed_in": "r²SCAN+rVV10", "starting_structure": "a measured one from the Crystallography Open Database"}, "values": {"refractive_index_at_long_wavelengths": 1.98, "electronic_permittivity": 3.91, "refractive_index_at_589_nm": 2.04, "refractive_index_at_589_nm_by_polarisation": {"at 42° from b": 1.97, "at 42° from c": 2.04, "at 43° from a": 2.11}, "birefringence_at_long_wavelengths": 0.095, "birefringence_at_589_nm": 0.142, "abbe_number": 17, "onset_of_direct_absorption_at_1_per_μm_eV": 2.94, "onset_above_band_gap_eV": 0.03, "onset_of_direct_absorption_at_10_per_μm_eV": 5.74, "direct_absorption_at_589_nm_per_μm": 0, "efficiency_of_an_ideal_solar_cell_0.5_μm_thick_by_direct_absorption_percent": 5.3}, "ground_state": {"method": "r²SCAN+rVV10", "program": "dft", "energy_above_hull_meV_per_atom": 9, "magnetic_order": "antiferromagnetic"}, "notes_on_the_results": {"notes": ["Every transition is moved up by 1.57 eV, which makes the least direct gap 2.94 eV, as in HSE06. The band gap in HSE06 is 2.91 eV, and without phonons nothing is absorbed between the two.", "The transition across r²SCAN+rVV10's least direct gap is weak: its Kane energy 2|p|²/m is 0.22 eV, as a mean over polarisations. No transition at that point up to 3.0 eV higher has a mean Kane energy of 1 eV.", "Some polarisation reaches 1 per μm at 2.94 eV, and at 5.50 eV all of them do, a spread of 2.56 eV. The first polarisation lies at 47° from a and the last at 25° from a, 38° apart. In between, the strongest absorption falls back to 1.1 per μm, at 5.09 eV.", "Up to 10 eV, the mean ε₂, smoothed, has peaks of 0.79 at 3.3 eV and 4.9 at 8.4 eV.", "Sunlight (AM1.5G) offers 2.4 mA/cm² above the band gap of 2.91 eV, of which a film 500 nm thick on a mirror, with no reflection at its front, absorbs 2.2. With only the radiative loss of a perfect absorber with that gap, a film's efficiency would be 5.3%. That is as uncertain as the absorption near the edge.", "The shift exceeds the gap that it corrects, so the strength of the absorption near the edge is uncertain. Where that absorption is strong, the index is uncertain too, even at long wavelengths. In a magnet one shift for all transitions is crude, and those within an ion's own shell, which colour many such crystals, are missing. Local fields would lower the index and the absorption most for light polarised perpendicular to its layers. In our tests on four layered semiconductors, that index less the one within the layers was 0.2 to 0.6 too high, so a large birefringence may be half the real one, and a small one many times too small or of the wrong sign. If p, d or f levels of Sb form a band edge, spin–orbit coupling mixes them, which can brighten a weak or forbidden transition, though not one that parity forbids, and can shrink the spread between polarisations."]}, "run_times": {"this_property": ["HSE06 single point with band energies (50 atoms, 12 k-points, bands at 2 k-points, spin-polarised): 97 s on 32 vCPUs (AMD EPYC).", "r²SCAN+rVV10 single point with independent-particle optics, 2 runs (50 atoms, 56 k-points, spin-polarised): 4.6 min (1 k-point for the optics, 64 empty bands) and 83 min (153 empty bands) on 16 vCPUs (AMD EPYC).", "Together these used 24 vCPU-hours."]}}